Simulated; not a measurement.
{"material": "amorphous Zr₅₁Si₂₉N₂₀", "nominal_atomic_percent": {"N": 20.0, "Si": 29.0, "Zr": 51.0}, "how_its_cells_were_made": "The learned potential PET-MAD-S 1.6 cooled 6 melts of about 100 atoms (starting temperature 3200 to 3800 K) at 70 to 83 K/ps, with its pressure corrected to DFT's, to 45% of their starting temperature, and then to 300 K in a few ps. VASP, in r²SCAN at one k-point, without spin, then relaxed each glass's atoms and volume at 0 K. Springs keep nitrogen atoms from pairing while a cell is hot, so a real melt might lose that nitrogen as gas. So fast a quench leaves more disorder than a real glass has, and the composition may really crystallise or unmix. A quench can leave far fewer Si–N bonds than a sputtered film has.", "cell": "Number 6 of 6. One cell's values scatter about the glass's.", "atoms_in_the_cell": {"N": 20, "Si": 29, "Zr": 51}, "structure": {"method": "A learned potential's quench, relaxed in r²SCAN by VASP.", "cubic_cell_side_angstrom": 11.855, "positions_angstrom": {"N": [[2.43, 9.52, 2.79], [11.76, 3.68, 2.06], [1.44, 10.72, 6.11], [6.94, 2.81, 4.93], [0.73, 4.66, 10.02], [1.79, 9.07, 10.0], [5.17, 4.44, 6.35], [6.31, 0.46, 11.14], [7.41, 1.07, 8.59], [9.78, 0.82, 6.63], [8.5, 1.51, 3.07], [11.31, 2.16, 4.51], [1.51, 2.88, 7.52], [0.83, 0.71, 2.28], [7.55, 11.17, 4.91], [4.68, 10.09, 9.63], [3.38, 1.23, 9.4], [11.08, 10.99, 4.27], [3.23, 11.38, 0.19], [1.86, 2.45, 0.05]], "Si": [[5.05, 2.21, 2.02], [4.98, 11.59, 6.48], [11.21, 8.08, 7.88], [2.63, 6.74, 0.43], [3.58, 1.06, 4.64], [9.37, 4.98, 4.13], [9.96, 7.04, 11.0], [4.2, 8.46, 7.1], [2.85, 6.54, 7.82], [9.88, 4.38, 6.89], [0.23, 0.12, 9.0], [8.1, 8.53, 10.42], [10.5, 8.02, 3.01], [6.71, 7.31, 6.56], [8.66, 8.85, 6.31], [5.8, 7.55, 0.11], [5.9, 5.83, 3.35], [7.3, 6.36, 1.62], [4.29, 2.84, 9.02], [6.4, 10.29, 2.36], [9.9, 1.65, 11.25], [9.28, 9.61, 8.51], [7.97, 4.26, 8.55], [1.49, 6.26, 5.53], [8.8, 3.48, 0.41], [5.22, 4.15, 10.92], [9.96, 11.27, 0.59], [11.58, 7.88, 0.84], [2.6, 4.87, 3.77]], "Zr": [[0.04, 10.3, 2.34], [7.33, 4.81, 5.81], [9.12, 10.34, 3.93], [9.41, 1.82, 8.51], [7.09, 2.44, 10.42], [7.46, 3.61, 2.73], [7.46, 5.76, 10.94], [3.01, 5.1, 10.05], [0.03, 4.16, 4.11], [2.98, 4.08, 6.63], [9.07, 2.17, 5.02], [2.12, 9.39, 0.47], [4.29, 6.55, 5.22], [6.13, 9.51, 5.13], [0.88, 0.42, 4.46], [10.09, 5.59, 1.58], [2.17, 2.47, 2.29], [4.54, 8.28, 2.43], [1.63, 9.27, 7.74], [0.69, 0.58, 0.17], [10.61, 1.86, 2.32], [10.32, 4.39, 10.15], [4.86, 3.51, 4.39], [1.47, 2.53, 9.64], [5.43, 0.23, 9.1], [6.17, 2.39, 7.04], [1.5, 7.41, 2.97], [3.74, 11.38, 2.29], [5.5, 5.48, 8.24], [2.48, 0.67, 7.25], [6.39, 0.81, 4.2], [2.69, 11.05, 9.97], [0.76, 7.05, 10.14], [7.98, 7.31, 4.03], [3.93, 1.62, 11.6], [7.91, 11.51, 6.96], [10.69, 6.92, 5.45], [0.96, 4.44, 0.39], [3.12, 10.05, 5.0], [11.31, 9.68, 10.5], [8.27, 11.35, 10.24], [11.64, 2.11, 6.67], [7.47, 0.65, 1.24], [6.43, 9.18, 8.44], [3.85, 8.12, 9.96], [0.42, 5.05, 7.83], [8.61, 8.85, 1.12], [8.93, 6.76, 8.25], [5.45, 10.34, 11.66], [4.28, 4.96, 1.49], [11.07, 10.83, 6.52]]}}, "density": {"method": "The volume that VASP's r²SCAN gave after the learned potential's quench.", "known_error": "Against 31 measured amorphous metals it was 3% high on average, and its root-mean-square error in a change was 9%.", "g_per_cm3": 5.73}, "resistivity": {"method": "Calculated by the Kubo–Greenwood formula, in r²SCAN without spin, by our plane-wave PAW DFT code, at 500 eV on a shifted 3×3×3 mesh. The formula's delta function is broadened to a half-width of 0.1 eV at 1/e of its height. The conductivity is averaged over the axes. The structure is VASP's relaxed one, with no thermal motion, so the temperature enters only by the Fermi function. Spin–orbit coupling, localisation beyond the cell, and a real sample's impurities, voids and surfaces are left out.", "known_error": "It narrowly missed our bar on 93 measured amorphous metals with under 40% of Mn, Fe and Co. It was about 10% low on average, and the root-mean-square error of the logarithm was 26% (32% among films), against 53% for one constant. By a split made afterwards, the 71 that are based on transition metals give 21% against 28%, with 83% of clearly different pairs in the right order, where our bar is 85%. All ten that measure over 300 µΩ cm came out at 0.4 to 0.7 of that. Only one of the 93 held nitrogen, and none was a boride or phosphide of an early transition metal.", "cautions": ["Some of these results are doubtful; see the notes after them."], "at_300_k_microohm_cm": 240.0, "at_other_broadenings_microohm_cm": {"0.05 eV": 299.0, "0.2 eV": 235.0, "0.4 eV": 226.0}, "notes_on_the_results": {"cautions": ["Halving or doubling the broadening changes it by over a fifth, so it isn't converged.", "The ten checked alloys that were calculated at over 200 µΩ cm came out at 0.5 to 1.4 of their measured values, and mostly too low."]}}, "density_of_states": {"method": "Our sums over the same levels, in r²SCAN without spin, by our plane-wave PAW DFT code, each broadened by exp(−x²/s²) with s = 0.15 eV, and counting both spins.", "known_error": "It wasn't checked against measurements. A measured Sommerfeld coefficient is larger than the bare one, by the electrons' coupling to vibrations and spins.", "at_the_fermi_level_per_ev_and_atom": 0.4}, "run_times": ["r²SCAN ground state and Kubo–Greenwood sums in our DFT code (100 atoms): 166 s on 16 vCPUs (AMD EPYC)."]}